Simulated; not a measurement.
{"formula": "In2Ta3Se6", "space_group": "P-6m2", "property": "Bader charges", "method": {"name": "r²SCAN+rVV10, with Bader's analysis of the density", "program": "our DFT code", "known_error": "In our tests on over 100 crystals, our DFT code's and VASP's mean charges of an element differed by 0.01 e in the median, and by about 0.3 e at most, in perchlorates, where our DFT code's match a calculation with all the electrons."}, "notes": ["Sites are numbered by element in the order of the structure's list, and are given only where an element's atoms differ by 0.05 e or more.", "A Bader charge is not an oxidation state: in a salt it's usually smaller, and in an alloy it also counts how the atoms share the space.", "Our own script averages the atoms' charges, and gives any maximum of the density on a bond between two like atoms of a non-metal or metalloid to those atoms.", "Electrons between the atoms, as in an electride, count as an atom's unless the density has a maximum there.", "The values leave out spin–orbit coupling."], "caution": "The crystal's structure or ground state is in some doubt; see the notes after the results.", "structure": {"cell": {"a": 3.461, "c": 23.899}, "sites": [["In", "2g", 0, 0, 0.1802], ["Ta", "1a", 0, 0, 0], ["Ta", "2g", 0, 0, 0.3553], ["Se", "2h", "1/3", "2/3", 0.0695], ["Se", "2h", "1/3", "2/3", 0.2853], ["Se", "2h", "1/3", "2/3", 0.4239]], "relaxed_in": "r²SCAN+rVV10", "starting_structure": "a calculated one from the Alexandria database"}, "values": {"mean_charges_e": {"In": 0.47, "Ta": 1.53, "Se": -0.92}, "charges_of_unlike_sites_e": {"Ta1": 1.49, "Ta2": 1.55, "Se1": -0.96, "Se2": -1.0, "Se3": -0.81}, "mean_basin_volumes_Å3": {"In": 25.2, "Ta": 14.3, "Se": 25.7}}, "ground_state": {"method": "r²SCAN+rVV10", "program": "our DFT code", "energy_above_hull_meV_per_atom": 17, "magnetic_order": "none"}, "notes_on_the_results": {"notes": ["The remaining notes are on the crystal's structure and ground state.", "Another structure of this formula, one built by analogy with a form of In₂Ta₃S₆, in space group R32, lies 14 meV per atom below the crystal."]}, "run_times": {"this_property": ["Our DFT code, r²SCAN+rVV10 single point with Bader charges (11 atoms, 588 k-points): 26 s on 16 vCPUs (Intel Xeon)."]}}